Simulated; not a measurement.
{"formula": "Ti4MnN2", "space_group": "Cmcm", "property": "relaxed structure and formation energy", "method": {"name": "r²SCAN", "program": "dft", "known_error": "On magnetic metals in our tests, it missed measured formation enthalpies by 0.08 eV per atom and volumes by 2% on average. Its competing phases and elements may have used any of our builds. Put on one zero, their energies agreed within 0.13 meV per atom in nine of ten, but about one magnetic run in fifty ended in another state."}, "notes": ["A learned potential took the relaxation's first steps, and DFT finished it. No distortion of lower symmetry was looked for, except any that an order of spins or orbitals brings, so the crystal may be unstable against one.", "The hull is built from a list of measured and predicted phases of these elements, in the same method. Most of those were relaxed by a learned potential and then loosely by DFT, which in a few left the potential's cell as it was.", "In our tests the cohesive energies of 22 transition metals missed by 0.4 eV per atom on average, and a compound carries its elements' errors in proportion.", "The states at the Fermi level are averaged over about 0.1 eV.", "A label such as Ti1 counts that element's sites, in the structure's order.", "Our list of phases has no other structure of this formula, so none was compared.", "r²SCAN can give a metal moments that are too large, or that the real one lacks, and can choose the wrong order."], "values": {"formation_energy_eV_per_atom": -1.168, "energy_above_hull_meV_per_atom": 82, "cohesive_energy_eV_per_atom": 5.67, "band_gap_eV": 0.0, "states_at_fermi_level_per_eV_per_atom": 0.35, "unenhanced_sommerfeld_coefficient_mJ_per_K2_per_mol_of_atoms": 0.82, "density_g_per_cm3": 5.43, "volume_Å3_per_atom": 11.99, "magnetic_order": "antiferromagnetic", "kind_of_order_is_decided_in_this_method": true, "net_moment_μB_per_formula_unit": 0.0, "dimensions_of_bonding": 3, "is_polar": false, "nearest_neighbours_Å": {"Ti–N": 2.07, "Ti–Mn": 2.41}, "neighbours": {"Ti1": "4 N at 2.14 Å, 2 Mn at 2.92 Å and 12 Ti at 2.97 to 3.20 Å", "Ti2": "2 N at 2.16 Å (148° apart), 3 Mn (2 at 2.41 and 1 at 3.25 Å) and 10 Ti (4 at 2.91, 2 at 3.02 and 4 at 3.20 Å)", "Ti3": "3 N (1 at 2.07 and 2 at 2.10 Å), 2 Mn at 2.52 Å and 10 Ti at 2.80 to 3.08 Å", "Mn": "9 Ti (6 at 2.41 to 2.52 and 3 at 2.92 to 3.25 Å) and 2 Mn at 3.02 Å", "N": "6 Ti at 2.07 to 2.16 Å [NTi₆ octahedron, angles 85 to 96°]"}, "lowest_mixture_of_other_formulas": [{"formula": "Ti2N", "space_group": "P4_2/mnm", "share_of_atoms": 0.857, "formation_energy_eV_per_atom": -1.458, "structure_is_from": "the Materials Project"}, {"formula": "Mn", "share_of_atoms": 0.143}], "energy_above_that_mixture_meV_per_atom": 82}, "structure": {"cell": {"a": 3.019, "b": 10.266, "c": 10.829}, "sites": [["Ti", "4a", 0, 0, 0], ["Ti", "4c", 0, 0.4237, 0.25], ["Ti", "8f", 0, 0.2662, 0.6078], ["Mn", "4c", 0, 0.1073, 0.25], ["N", "8f", 0, 0.3655, 0.0581]], "relaxed_in": "r²SCAN", "before_relaxation": {"source": "a calculated one from the Alexandria database", "space_group": "Cmcm", "cell": {"a": 3.038, "b": 10.189, "c": 10.799}, "sites": [["Ti", "4a", 0, 0, 0], ["Ti", "4c", 0, 0.4298, 0.25], ["Ti", "8f", 0, 0.2693, 0.6094], ["Mn", "4c", 0, 0.1105, 0.25], ["N", "8f", 0, 0.3663, 0.0592]]}}, "notes_on_the_results": {"notes": ["Through its 4 N, Ti1 shares edges with 4 Ti, and corners with 12 Ti (Ti–N–Ti 94 to 178°). Through its 2 N, Ti2 shares corners with 10 Ti (Ti–N–Ti 86 to 166°). Through its 3 N, Ti3 shares edges with 3 Ti, and corners with 9 Ti (Ti–N–Ti 86 to 178°). That count leaves out Mn.", "The formation energy is relative to ω-Ti (lower in r²SCAN than its usual form), antiferromagnetic δ-Mn (lower in r²SCAN than its usual form) and N₂ molecules."]}, "run_times": {"relaxation_and_ground_state": ["The learned potential PET-OMat, first guess at the structure, which DFT may not use (14 atoms): 10 s on 4 vCPUs (AMD EPYC).", "r²SCAN single point, 7 runs (14 atoms): from 25 s (192 k-points, light settings) to 2.3 min (192 k-points, spin-polarised, light settings) on 4 vCPUs (Intel Xeon), summing to 7.1 min.", "r²SCAN single point, 20 runs: from 9 s (14 atoms, 192 k-points, spin-polarised, light settings) to 88 s (56 atoms, 48 k-points, spin-polarised, light settings) on 16 vCPUs, summing to 11 min.", "r²SCAN relaxation, 7 runs: from 16 s (14 atoms, 240 k-points, 6 steps) to 2.9 min (56 atoms, 60 k-points, spin-polarised, 13 steps) on 16 vCPUs, summing to 7.2 min.", "r²SCAN single point (14 atoms, 192 k-points, spin-polarised, light settings): 13 s on 16 vCPUs (AMD EPYC).", "r²SCAN single point with band energies (28 atoms, 288 k-points, bands at 156 k-points, spin-polarised): 99 s on 16 vCPUs (AMD EPYC).", "Together these used 5.7 vCPU-hours."]}}